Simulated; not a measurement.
{"formula": "Cs2SnSeS2", "space_group": "C2/m", "property": "spin–orbit splittings at the band edges", "method": {"name": "r²SCAN with spin–orbit coupling", "program": "dft", "known_error": "In our tests on 11 semiconductors with no atom heavier than tellurium, r²SCAN's split-off energies were typically 5% under the measured ones (in Carrier and Wei, arXiv:cond-mat/0403409), while its gaps are usually too narrow, and its spin splittings have had only one test against measurement (Sakano et al., arXiv:1205.3005)."}, "notes": ["The bands, and so the gap, were made self-consistent with spin–orbit coupling, with no atom moved.", "The crystal has an inversion, which with time reversal keeps every level twofold, so no band's spins are split.", "Coordinates of k are in the reciprocal axes of the conventional cell.", "The remaining notes are on the crystal's structure and ground state.", "The gap in r²SCAN+rVV10 is typically 20 to 30% too narrow, by our tests."], "values": {"r²SCAN_gap_without_the_coupling_eV": 2.54, "r²SCAN_gap_with_the_coupling_eV": 2.52, "valence_top_at": "zone-boundary point k = (1, 0, 0)", "conduction_bottom_at": "Γ", "valence_spin_splitting_meV": 0, "valence_spin_splitting_coefficient_α_eV_Å": 0, "conduction_spin_splitting_meV": 0, "conduction_spin_splitting_coefficient_α_eV_Å": 0}, "structure": {"cell": {"a": 14.285, "b": 7.308, "c": 10.319, "beta": 125.09}, "sites": [["Cs", "4i", 0.0768, 0, 0.3592], ["Cs", "4i", 0.2931, 0, 0.1697], ["Sn", "4i", 0.38, 0, 0.8115], ["Se", "4i", 0.3913, 0, 0.582], ["S", "4g", 0, 0.2516, 0], ["S", "4i", 0.201, 0, 0.7705]], "relaxed_in": "r²SCAN+rVV10", "starting_structure": "a calculated one from the Open Quantum Materials Database"}, "ground_state": {"method": "r²SCAN+rVV10", "program": "dft", "energy_above_hull_meV_per_atom": 0, "magnetic_order": "none"}, "notes_on_the_results": {"notes": ["Without the coupling, the valence edge at the zone-boundary point k = (1, 0, 0) has three levels within 231 meV. With it, the second pair of levels there lies 187 meV lower than the first, and the third 313 meV lower. The closest fit to one threefold level has a split-off energy of 156 meV. That doesn't count as a value, since without the coupling another level lies only 177 meV beyond them, and may be among those pairs.", "Without the coupling, the conduction edge isn't a threefold level that lies clear of the other bands, so it gets no split-off energy."]}, "run_times": {"this_property": ["r²SCAN single point, 2 runs (12 atoms): 15 s (30 k-points) and 29 s (96 k-points) on 4 vCPUs (Intel Xeon).", "r²SCAN single point with band energies (12 atoms, 30 k-points, bands at 65 k-points): 12 s on 16 vCPUs (Intel Xeon).", "r²SCAN single point with band energies (12 atoms, 30 k-points, bands at 10 k-points): 16 s on 4 vCPUs (Intel Xeon).", "r²SCAN+SOC single point with band energies (12 atoms, 30 k-points, with a search for the band edges over many further k-points): 24 s on 16 vCPUs (Intel Xeon).", "Together these used 14 vCPU-minutes."]}}